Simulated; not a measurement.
{"formula": "Rh4Ir4Pt", "space_group": "I4/mmm", "property": "optical response and colour of a metal", "method": {"name": "r²SCAN", "program": "dft", "known_error": "In our tests on 21 metals, its reflectance near 633 nm missed the measured one by 4 percentage points in the median, but by 19 to 28 in copper, TiN and AuAl₂, and in an earlier test by 38 in VN."}, "notes": ["The spectrum is that of independent particles, without local fields or spin–orbit coupling. The free electrons' damping isn't calculated, but taken as 0.1 eV. The transitions between bands are smeared by 0.1 eV, and their lifetimes, which would smooth peaks and dips, are left out.", "A reflectance is a flat surface's at normal incidence, and the colour is that of its mirror reflection in daylight. They and ε are means over polarisations. The film is free-standing and has that mean ε, and the sunlight is AM1.5G. The sphere is far smaller than the wavelength, and a value for a range is a mean over photon energy.", "The lowest plasmon is taken as the first energy at which ε₁ rises through zero with an ε₂ under 2, or under 5 if that zero is sharp."], "structure": {"cell": {"a": 8.135, "c": 3.833}, "sites": [["Rh", "8i", 0.3332, 0, 0], ["Ir", "8h", 0.3308, 0.3308, 0], ["Pt", "2a", 0, 0, 0]], "relaxed_in": "r²SCAN", "starting_structure": "a calculated one from the Alexandria database"}, "values": {"unscreened_plasma_energy_of_free_electrons_eV": 7.53, "least_unscreened_plasma_energy_over_polarisations_eV": 7.44, "polarisation_of_plasmon_and_onset": "none, as they are those of the mean ε", "lowest_plasmon_eV": null, "interband_onset_eV": null, "reflectance_percent": {"450 nm": 76, "550 nm": 79, "633 nm": 80, "650 nm": 80}, "permittivity_at_633_nm": {"ε1": -33, "ε2": 36}, "interband_ε2": {"0.5 eV": 186, "0.75 eV": 97, "1 eV": 65, "1.25 eV": 53, "1.5 eV": 46, "2 eV": 35, "3 eV": 16, "5 eV": 4.1}, "plasmonic_quality_−ε1/ε2_at_633_nm": 0.9, "colour_CIELAB": {"L*": 91, "a*": -1, "b*": 2, "C*": 2}, "sunlight_absorbed_by_an_opaque_piece_percent": 18, "daylight_through_a_10_nm_film_percent": 9, "width_of_hyperbolic_range_eV": 0.0, "absorption_of_a_small_sphere_in_water_um2_per_um3": {"400 to 700 nm": 6.6, "700 to 1350 nm": 1.6}, "mean_interband_ε2_from_800_to_2500_nm": 78}, "ground_state": {"method": "r²SCAN", "program": "dft", "energy_above_hull_meV_per_atom": 31, "magnetic_order": "none"}, "notes_on_the_results": {"notes": ["The free electrons' plasma energy is 7.53 eV (7.4 across c and 7.7 along c). The mean ε₁ first rises through zero at 8.53 eV, but with an ε₂ of 2.6 that is too damped to count as a plasmon. With such a loss a zero counts only if its width is under a fifth of its energy, and this one's width is 5.75 eV. The mean ε has no plasmon up to 24 eV.", "The mean ε₂ of the transitions between bands is already over 1 at 0.3 eV, the lowest energy that is looked at, so no onset is given.", "The absorption of a small sphere of it in water has no strong, clear peak between 0.5 and 5 eV, but rises to 68 μm² per μm³ by 5 eV. The sphere's plasmon needs ε₁ near −3.5 and a small ε₂."]}, "run_times": {"this_property": ["r²SCAN single point with independent-particle optics (9 atoms, 648 k-points, 169 bands, k·p interpolation between the k-points): 2.7 min on 4 vCPUs (AMD EPYC)."]}}